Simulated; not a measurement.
{"formula": "RbVO2(SeO4)·3H2O", "space_group": "P2_1", "property": "surface energy and band edges", "of": {"face": "(1 0 0)", "termination": "H, with O at 0.13 Å and O at 0.24 Å beneath it as cut"}, "method": {"name": "r²SCAN on a slab, with HSE06 for the band edges that are marked so", "program": "dft", "known_error": "In our tests on ten faces, ionisation energies were on average 0.4 eV off in HSE06 and 0.8 in r²SCAN, and up to 1.1 and 1.7 too low (MgO), and seven faces' affinities 0.3 and 0.4 eV off on average, and up to 0.9 and 1.2; the surface energy is untested."}, "notes": ["The band edges are the crystal's own, and leave out the face's states in the gap.", "The cut breaks 8.8 Rb–O (2.98 to 3.17 Å), 2.9 H–O (0.98 Å) and 2.9 V–O (1.97 Å) bonds per nm², for the two new faces together.", "The slab is bare and stoichiometric. A learned potential (PET-OMat) chose its cut and starting positions, from which r²SCAN relaxed it, with its middle held. A reconstruction may have been missed.", "The remaining notes are on the crystal's structure and ground state.", "In a chromate or an alkali metal's vanadate, the gap in r²SCAN can be too wide, as four were by 15 to 23% in our tests."], "caution": "Some of these results are doubtful; see the notes after them.", "values": {"surface_energy_J_per_m2": 0.33, "ionisation_energy_eV": 7.27, "electron_affinity_eV": 4.02, "ionisation_energy_hse06_eV": 8.11, "electron_affinity_hse06_eV": 3.51, "gap_at_face_eV": 3.1, "filled_surface_states_above_valence_top_eV": 0.15, "tensile_surface_stress_averaged_over_directions_N_per_m": -0.1, "outer_atoms_move_out_from_slab_middle_A": {"H": -0.85}}, "structure": {"cell": {"a": 6.376, "b": 9.924, "c": 6.855, "beta": 108.15}, "sites": [["Rb", "2a", 0.1795, 0.0012, 0.1766], ["V", "2a", 0.1239, 0.3469, 0.3886], ["H", "2a", 0.0258, 0.114, 0.6453], ["H", "2a", 0.1872, 0.6162, 0.2774], ["H", "2a", 0.2771, 0.5522, 0.6913], ["H", "2a", 0.3201, 0.4205, 0.8134], ["H", "2a", 0.3925, 0.6782, 0.0878], ["H", "2a", 0.4739, 0.203, 0.6876], ["Se", "2a", 0.4188, 0.8511, 0.7336], ["O", "2a", 0.047, 0.297, 0.1531], ["O", "2a", 0.066, 0.5594, 0.294], ["O", "2a", 0.1655, 0.8778, 0.5705], ["O", "2a", 0.1863, 0.2073, 0.5236], ["O", "2a", 0.2191, 0.4607, 0.6898], ["O", "2a", 0.3773, 0.7112, 0.2157], ["O", "2a", 0.4313, 0.401, 0.415], ["O", "2a", 0.4525, 0.6916, 0.7909], ["O", "2a", 0.4686, 0.9469, 0.9338]], "relaxed_in": "r²SCAN", "starting_structure": "a calculated one from the Materials Project", "slab": {"atoms": 108, "thickness_A": 18.2, "surface_cell": {"a": 6.85, "b": 9.92, "gamma": 90.0}}}, "ground_state": {"method": "r²SCAN", "program": "dft", "energy_above_hull_meV_per_atom": 1, "magnetic_order": "none"}, "notes_on_the_results": {"notes": ["Relaxing forms new H–O bonds of 1.01 Å in place of severed ones.", "It moves H atoms by up to 3.0 Å, so the values are of a face that has rearranged, and may no longer end as it was cut.", "Another cut of this face gives 0.3 J/m²."]}, "run_times": {"this_property": ["The learned potential PET-OMat, first guess at the structure, which DFT may not use (36 atoms): 12 s on 4 vCPUs (AMD EPYC).", "The learned potential PET-OMat, screening and relaxations of candidate slabs, 6 runs: from 1.8 min (at most 128 atoms, 1 face) to 11 min (at most 128 atoms, 12 faces) on 16 vCPUs (AMD EPYC), summing to 29 min.", "r²SCAN relaxation in a fixed cell, 8 runs (6 k-points, cell with vacuum): from 50 s (72 atoms, 9 steps) to 4.0 min (108 atoms, 16 steps) on 16 vCPUs (Intel Xeon), summing to 15 min.", "r²SCAN single point, 22 runs: from 11 s (36 atoms, 36 k-points) to 5.6 min (108 atoms, 72 k-points, cell with vacuum) on 16 vCPUs, summing to 21 min.", "r²SCAN single point with band energies, 4 runs (108 atoms, bands at 14 k-points, cell with vacuum): from 90 s (12 k-points) to 2.2 min (9 k-points) on 16 vCPUs (Intel Xeon), summing to 6.9 min.", "r²SCAN single point with band energies, 2 runs (36 atoms, bands at 1 k-point): 23 s (12 k-points) and 31 s (24 k-points) on 4 vCPUs (Intel Xeon).", "HSE06 single point with band energies (36 atoms, 12 k-points, bands at 1 k-point): 43 s on 16 vCPUs (Intel Xeon).", "HSE06 single point, 4 runs (72 atoms, 4 k-points, cell with vacuum): 64 s to 1.9 min each on 16 vCPUs (Intel Xeon), summing to 5.9 min.", "Together these used 21 vCPU-hours.", "These runs were for 7 cuts of its faces together."]}}